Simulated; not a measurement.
{"series": "Core levels of the products of the adsorption of Si2H6 on Si(100)", "what_changes": "how the surface is ended", "about": "These values are gathered from the members' own records, and the series may have further members that aren't given here. A pair of members is compared in the methods that have both. The methods disagree on it if two put it in opposite orders, each by more than any stated margin, and it's otherwise too close to tell if one is within that margin. Signs are counted likewise. A percentage is null where the mean size is within the margin. Agreement between methods doesn't show that they're right.", "quantities": [{"quantity": "Si 2p3/2 binding energy from the clean face's vacuum level, in eV", "methods_and_checks": ["Plane-wave PAW DFT in VASP 6.6.1, as the difference of total energies with and without a core hole, corrected on a surface for the hole's periodic images. Each functional takes the same structure, which r²SCAN+rVV10 in our DFT code relaxed, mostly from a learned potential's proposal. Each element's binding energies are tied to one measured line, so the functionals' agreement on their size shows little, and it's their changes between members that test them. The runs have a frozen core, and on our test molecules r²SCAN's 2p shifts of Al, Si, P and S were on average 6 to 7% larger than all-electron PySCF's, by up to 0.6 eV, and some metals' were off by as large a share or more. A small shift whose initial- and final-state parts nearly cancel can be off by a larger one. A member with unlike atoms of an element gives the sort that its note names. Unless the quantity names an element, that atom can be of another element from one member to the next, as the one that binds comes first. Outside metals each face has its own zero, its vacuum level, so a change of binding energy between faces includes that of their potentials, and spectra wouldn't show it as it stands. Members can differ in their site and coverage, and their own records have the known errors."], "members": [{"member": "bare Si(100), with buckled dimers (p(2×2))", "note": "2p3/2 of Si in SiH3, bonded to 3 H, and to Si of the surface; its sort is unchecked against measurements", "r²SCAN": 104.93, "HSE06": 104.94, "PBEsol": 104.91}, {"member": "Si(100)-(2×1), with one Cl on each dimer atom", "note": "2p3/2 of Si in SiH3, bonded to 3 H, and to Si of the surface; its sort is unchecked against measurements", "r²SCAN": 105.31, "HSE06": 105.38, "PBEsol": 105.27}, {"member": "Si(100)-(2×1), with one F on each dimer atom", "note": "2p3/2 of Si in SiH2, bonded to 2 H, and to F and Si of the surface; its sort is unchecked against measurements", "r²SCAN": 107.16, "HSE06": 107.26, "PBEsol": 107.05}, {"member": "Si(100)-(2×1), with one NH₂ and one H on each dimer, and every NH₂ on the same side of the row", "note": "2p3/2 of Si in SiH3, bonded to 3 H, and to Si of the surface; its sort is unchecked against measurements", "r²SCAN": 104.24, "HSE06": 104.3, "PBEsol": 104.22}, {"member": "Si(100)-(2×1), with one OH and one H on each dimer, and every OH on the same side of the row", "note": "2p3/2 of Si in SiH3, bonded to 3 H, and to Si of the surface; its sort is unchecked against measurements", "r²SCAN": 104.59, "HSE06": 104.65, "PBEsol": 104.58}], "agreement": {"margin": 0.1, "all methods": {"on_each_member's_sign": {"agree": 5, "disagree": 0}, "on_each_pair's_order": {"agree": 10, "disagree": 0}}, "HSE06 against r²SCAN": {"on_each_member's_sign": {"agree": 5, "disagree": 0}, "on_each_pair's_order": {"agree": 10, "disagree": 0}, "mean_difference": 0.06, "mean_absolute_difference_as_percent_of_the_mean_size": 0.1, "mean_absolute_difference_in_changes_between_members_as_percent_of_their_mean_size": 2.9}, "PBEsol against r²SCAN": {"on_each_member's_sign": {"agree": 5, "disagree": 0}, "on_each_pair's_order": {"agree": 10, "disagree": 0}, "mean_difference": -0.04, "mean_absolute_difference_as_percent_of_the_mean_size": 0.0, "mean_absolute_difference_in_changes_between_members_as_percent_of_their_mean_size": 3.4}}}, {"quantity": "shift from free Si2H6's Si bonded to 3 H and Si, in eV", "methods_and_checks": ["Plane-wave PAW DFT in VASP 6.6.1, as the difference of total energies with and without a core hole, corrected on a surface for the hole's periodic images. Each functional takes the same structure, which r²SCAN+rVV10 in our DFT code relaxed, mostly from a learned potential's proposal. Each element's binding energies are tied to one measured line, so the functionals' agreement on their size shows little, and it's their changes between members that test them. The runs have a frozen core, and on our test molecules r²SCAN's 2p shifts of Al, Si, P and S were on average 6 to 7% larger than all-electron PySCF's, by up to 0.6 eV, and some metals' were off by as large a share or more. A small shift whose initial- and final-state parts nearly cancel can be off by a larger one. A member with unlike atoms of an element gives the sort that its note names. Unless the quantity names an element, that atom can be of another element from one member to the next, as the one that binds comes first. Outside metals each face has its own zero, its vacuum level, so a change of binding energy between faces includes that of their potentials, and spectra wouldn't show it as it stands. Members can differ in their site and coverage, and their own records have the known errors."], "members": [{"member": "bare Si(100), with buckled dimers (p(2×2))", "note": "2p3/2 of Si in SiH3, bonded to 3 H, and to Si of the surface; counted from free Si2H6's Si bonded to 3 H and Si; its sort is unchecked against measurements", "r²SCAN": -1.65, "HSE06": -1.66, "PBEsol": -1.71}, {"member": "Si(100)-(2×1), with one Cl on each dimer atom", "note": "2p3/2 of Si in SiH3, bonded to 3 H, and to Si of the surface; counted from free Si2H6's Si bonded to 3 H and Si; its sort is unchecked against measurements", "r²SCAN": -1.27, "HSE06": -1.22, "PBEsol": -1.35}, {"member": "Si(100)-(2×1), with one F on each dimer atom", "note": "2p3/2 of Si in SiH2, bonded to 2 H, and to F and Si of the surface; counted from free Si2H6's Si bonded to 3 H and Si; its sort is unchecked against measurements", "r²SCAN": 0.57, "HSE06": 0.66, "PBEsol": 0.42}, {"member": "Si(100)-(2×1), with one NH₂ and one H on each dimer, and every NH₂ on the same side of the row", "note": "2p3/2 of Si in SiH3, bonded to 3 H, and to Si of the surface; counted from free Si2H6's Si bonded to 3 H and Si; its sort is unchecked against measurements", "r²SCAN": -2.34, "HSE06": -2.3, "PBEsol": -2.4}, {"member": "Si(100)-(2×1), with one OH and one H on each dimer, and every OH on the same side of the row", "note": "2p3/2 of Si in SiH3, bonded to 3 H, and to Si of the surface; counted from free Si2H6's Si bonded to 3 H and Si; its sort is unchecked against measurements", "r²SCAN": -1.99, "HSE06": -1.95, "PBEsol": -2.04}], "agreement": {"margin": 0.1, "all methods": {"on_each_member's_sign": {"agree": 5, "disagree": 0}, "on_each_pair's_order": {"agree": 10, "disagree": 0}}, "HSE06 against r²SCAN": {"on_each_member's_sign": {"agree": 5, "disagree": 0}, "on_each_pair's_order": {"agree": 10, "disagree": 0}, "mean_difference": 0.042, "mean_absolute_difference_as_percent_of_the_mean_size": 2.9, "mean_absolute_difference_in_changes_between_members_as_percent_of_their_mean_size": 3.2}, "PBEsol against r²SCAN": {"on_each_member's_sign": {"agree": 5, "disagree": 0}, "on_each_pair's_order": {"agree": 10, "disagree": 0}, "mean_difference": -0.08, "mean_absolute_difference_as_percent_of_the_mean_size": 5.1, "mean_absolute_difference_in_changes_between_members_as_percent_of_their_mean_size": 3.4}}}, {"quantity": "shift from the substrate's own line, of a surface atom that the species has changed, in eV", "methods_and_checks": ["Plane-wave PAW DFT in VASP 6.6.1, as the difference of total energies with and without a core hole, corrected on a surface for the hole's periodic images. Each functional takes the same structure, which r²SCAN+rVV10 in our DFT code relaxed, mostly from a learned potential's proposal. Each element's binding energies are tied to one measured line, so the functionals' agreement on their size shows little, and it's their changes between members that test them. The runs have a frozen core, and on our test molecules r²SCAN's 2p shifts of Al, Si, P and S were on average 6 to 7% larger than all-electron PySCF's, by up to 0.6 eV, and some metals' were off by as large a share or more. A small shift whose initial- and final-state parts nearly cancel can be off by a larger one. A member with unlike atoms of an element gives the sort that its note names. Unless the quantity names an element, that atom can be of another element from one member to the next, as the one that binds comes first. Outside metals each face has its own zero, its vacuum level, so a change of binding energy between faces includes that of their potentials, and spectra wouldn't show it as it stands. Members can differ in their site and coverage, and their own records have the known errors."], "members": [{"member": "bare Si(100), with buckled dimers (p(2×2))", "note": "2p3/2 of surface Si bonded to 3 Si, and to Si of the species; its sort is unchecked against measurements", "r²SCAN": -0.08, "HSE06": -0.07, "PBEsol": -0.05}, {"member": "Si(100)-(2×1), with one Cl on each dimer atom", "note": "2p3/2 of surface Si bonded to 3 Si, and to Si of the species; its sort is unchecked against measurements", "r²SCAN": -0.01, "HSE06": -0.01, "PBEsol": -0.01}, {"member": "Si(100)-(2×1), with one F on each dimer atom", "note": "2p3/2 of surface Si bonded to 3 Si, and to Si of the species; its sort is unchecked against measurements", "r²SCAN": -0.08, "HSE06": -0.08, "PBEsol": -0.07}, {"member": "Si(100)-(2×1), with one NH₂ and one H on each dimer, and every NH₂ on the same side of the row", "note": "2p3/2 of surface Si bonded to 3 Si, and to Si of the species; its sort is unchecked against measurements", "r²SCAN": 0.16, "HSE06": 0.16, "PBEsol": 0.15}, {"member": "Si(100)-(2×1), with one OH and one H on each dimer, and every OH on the same side of the row", "note": "2p3/2 of surface Si bonded to 3 Si, and to Si of the species; its sort is unchecked against measurements", "r²SCAN": 0.14, "HSE06": 0.14, "PBEsol": 0.14}], "agreement": {"margin": 0.1, "all methods": {"on_each_member's_sign": {"agree": 2, "disagree": 0, "too_close_to_tell": 3}, "on_each_pair's_order": {"agree": 6, "disagree": 0, "too_close_to_tell": 4}}, "HSE06 against r²SCAN": {"on_each_member's_sign": {"agree": 2, "disagree": 0, "too_close_to_tell": 3}, "on_each_pair's_order": {"agree": 6, "disagree": 0, "too_close_to_tell": 4}, "mean_difference": 0.002, "mean_absolute_difference_as_percent_of_the_mean_size": null, "mean_absolute_difference_in_changes_between_members_as_percent_of_their_mean_size": 2.9}, "PBEsol against r²SCAN": {"on_each_member's_sign": {"agree": 2, "disagree": 0, "too_close_to_tell": 3}, "on_each_pair's_order": {"agree": 6, "disagree": 0, "too_close_to_tell": 4}, "mean_difference": 0.006, "mean_absolute_difference_as_percent_of_the_mean_size": null, "mean_absolute_difference_in_changes_between_members_as_percent_of_their_mean_size": 12.9}}}]}